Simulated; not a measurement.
{"formula": "Hg3SeS2", "space_group": "Cmc2_1", "property": "plasma frequency and Fermi velocity", "method": {"name": "r²SCAN+rVV10", "program": "The DFT code and BoltzTraP2 26.3.1", "known_error": "In our tests on 28 metals, its plasma frequencies missed the measured ones by 13% in the median and were mostly too high, most of all in the magnets Fe and FeSn, at 1.7 and 2.6 times the measured."}, "caution": "Some of these results are doubtful; see the notes after them.", "structure": {"cell": {"a": 12.68, "b": 7.314, "c": 6.909}, "sites": [["Hg", "4a", 0, 0.1765, 0], ["Hg", "8b", 0.1714, 0.338, 0.4805], ["Se", "4a", 0, 0.1703, 0.613], ["S", "8b", 0.1686, 0.3351, 0.1106]], "relaxed_in": "r²SCAN+rVV10", "starting_structure": "a calculated one from the Alexandria database"}, "values": {"plasma_frequency_eV": null, "rms_fermi_velocity_1e5_m_per_s": null, "resistivity_times_mean_free_path_1e-16_ohm_m2": null}, "ground_state": {"method": "r²SCAN+rVV10", "program": "dft", "energy_above_hull_meV_per_atom": 40, "magnetic_order": "none"}, "notes_on_the_results": {"notes": ["BoltzTraP2 interpolated the bands from 14644 irreducible k-points. The sums over the Fermi surface are at 300 K, without spin–orbit coupling. The plasma frequency is Drude's, unscreened. All electrons are taken to have one mean free path λ, which isn't calculated. Correlations that make electrons heavier are left out. The figures below failed a check, so they are only a guide, and aren't given as values.", "The plasma frequency is 0.21 eV along b, 0.21 along a and 0.18 along c, with a root mean square of 0.20. The root-mean-square velocity is 3.86 × 10⁵ m/s.", "The resistivity times λ is 5700 × 10⁻¹⁶ Ω m² along b, 5900 along a and 8500 along c, with a harmonic mean of 6500. A product of over 999 isn't given as a value, since it is only rough, and the k-mesh's noise can make it far too low.", "With under 0.02 states per eV and atom at the Fermi level the sums are unsure, since the k-meshes may miss or misjudge such small pockets of carriers. The valence and conduction bands overlap by next to nothing, if at all, so the number of carriers depends strongly on the temperature.", "A plasma frequency under 0.2 eV may be mostly the k-mesh's noise.", "The remaining notes are on the crystal's structure and ground state.", "The ground state's bands, in r²SCAN+rVV10, touch or overlap only slightly, and that functional can close a real gap."]}, "run_times": {"this_property": ["r²SCAN+rVV10 single point with band energies, 23 runs (12 atoms, 144 k-points): from 17 s (bands at 52 k-points) to 2.8 min (bands at 1,831 k-points) on 16 vCPUs (AMD EPYC), summing to 34 min.", "BoltzTraP2, band interpolation and Boltzmann transport, 5 runs (12 atoms, 4 bands): from 2 s (52 irreducible k-points) to 22 s (1,976 irreducible k-points) on 4 vCPUs (AMD EPYC), summing to 34 s.", "BoltzTraP2, band interpolation and Boltzmann transport, 2 runs (12 atoms, 4 bands): 93 s (5,356 irreducible k-points) and 16 min (14,644 irreducible k-points) on 32 vCPUs.", "Together these used 19 vCPU-hours."]}}